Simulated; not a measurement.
{"series": "Wet etching by Br₂, as an oxidant, with 3 further water molecules: InCl₂(H₂O) bound to an element of group V", "what_changes": "the group that leaves", "about": "These values are gathered from the members' own records, and the series may have further members that aren't given here. A pair of members is compared in the methods that have both. The methods disagree on it if two put it in opposite orders, each by more than any stated margin, and it's otherwise too close to tell if one is within that margin. Signs are counted likewise. A percentage is null where the mean size is within the margin. Agreement between methods doesn't show that they're right.", "quantities": [{"quantity": "the free-energy barrier at 25 °C, in kJ/mol, as the largest rise from the separate reactants, their complex or an intermediate", "methods_and_checks": ["Each cluster is a free molecule, whose name gives the bond that breaks after a dash, or as atoms 1 and 2 of its SMILES, and one step's rate isn't a film's etch rate. The functionals' values are def2-TZVPD single points by PySCF 2.15.1, in SMD water unless another continuum is named, on B3LYP-D4's structures, which a learned potential proposed, and with B3LYP-D4's vibrations. Any CCSD(T) is Psi4 1.11's DLPNO, with MP2's correction to the basis limit and ωB97M-V's solvation. The separate reactants are the cluster alone, and the etchant with its waters, each at 1 mol/L but for water, which is pure. Every method's barrier is along the path whose top is the lowest found by ωB97M-V, though it may start from a minimum beside that path, and every method's highest free energy is on that same path, which needn't be the lowest by the other methods. These calculations missed their check against measurements. ωB97M-V's barriers are 13 kJ/mol (17%) off on average for molecules in water, and order 49 of 53 clearly different pairs rightly, but its differences are about as far off as the measured ones are large. Against films' etch rates it's 27 kJ/mol (30%) off for Si, Ge and their compounds, and 44 (54%) too low for metals' oxides. It orders only 24 of 35 clear pairs of films rightly, and wrongly makes nitride faster than silica in dilute HF, and Ge slower than Si in H₂O₂.", "A metal starts with at most four neighbours here, fewer than it has in many solids, and so may react far more easily than its film. Its levels include its uptake of water, which is taken to be fast, so they aren't like for like with a nonmetal's. It can take up only the case's own few waters, which it shares with any second metal, so it may still have too few.", "The products' complex is the lowest oxidised form that was found, which may lie further steps beyond the last saddle."], "members": [{"member": "InCl₂(H₂O)–NH₂", "note": "Oxidation in several steps. The cluster's form has NH₃(In) and OH(In) in place of the named form's NH₂(In) and OH₂(In), since none was found that is clearly lower by ωB97M-V. Its record lists a doubt.", "ωB97M-V": 69.8, "PBE0-D3(BJ)": 71.3, "r²SCAN-D4": 68.0, "LC-ωPBE-D3(BJ)": 72.5, "ωB97M-V in C-PCM": 65.8}, {"member": "InCl₂(H₂O)–PH₂", "note": "Oxidation in several steps. Its record lists a doubt.", "ωB97M-V": 17.8, "PBE0-D3(BJ)": 20.7, "r²SCAN-D4": 21.3, "LC-ωPBE-D3(BJ)": 18.2, "ωB97M-V in C-PCM": 18.5}, {"member": "InCl₂(H₂O)–AsH₂", "note": "Oxidation in one step. Its record lists a doubt.", "ωB97M-V": 15.7, "PBE0-D3(BJ)": 8.8, "r²SCAN-D4": 13.0, "LC-ωPBE-D3(BJ)": 12.3, "ωB97M-V in C-PCM": 17.4}, {"member": "InCl₂(H₂O)–SbH₂", "note": "Oxidation in several steps. Its record lists a doubt.", "ωB97M-V": 18.8, "PBE0-D3(BJ)": 17.9, "LC-ωPBE-D3(BJ)": 21.5, "ωB97M-V in C-PCM": 26.6}]}, {"quantity": "the path's highest free energy above the separate reactants at 25 °C, in kJ/mol", "methods_and_checks": ["Each cluster is a free molecule, whose name gives the bond that breaks after a dash, or as atoms 1 and 2 of its SMILES, and one step's rate isn't a film's etch rate. The functionals' values are def2-TZVPD single points by PySCF 2.15.1, in SMD water unless another continuum is named, on B3LYP-D4's structures, which a learned potential proposed, and with B3LYP-D4's vibrations. Any CCSD(T) is Psi4 1.11's DLPNO, with MP2's correction to the basis limit and ωB97M-V's solvation. The separate reactants are the cluster alone, and the etchant with its waters, each at 1 mol/L but for water, which is pure. Every method's barrier is along the path whose top is the lowest found by ωB97M-V, though it may start from a minimum beside that path, and every method's highest free energy is on that same path, which needn't be the lowest by the other methods. These calculations missed their check against measurements. ωB97M-V's barriers are 13 kJ/mol (17%) off on average for molecules in water, and order 49 of 53 clearly different pairs rightly, but its differences are about as far off as the measured ones are large. Against films' etch rates it's 27 kJ/mol (30%) off for Si, Ge and their compounds, and 44 (54%) too low for metals' oxides. It orders only 24 of 35 clear pairs of films rightly, and wrongly makes nitride faster than silica in dilute HF, and Ge slower than Si in H₂O₂.", "A metal starts with at most four neighbours here, fewer than it has in many solids, and so may react far more easily than its film. Its levels include its uptake of water, which is taken to be fast, so they aren't like for like with a nonmetal's. It can take up only the case's own few waters, which it shares with any second metal, so it may still have too few.", "The products' complex is the lowest oxidised form that was found, which may lie further steps beyond the last saddle."], "members": [{"member": "InCl₂(H₂O)–NH₂", "ωB97M-V": 69.8, "PBE0-D3(BJ)": 71.3, "r²SCAN-D4": 68.0, "LC-ωPBE-D3(BJ)": 72.5, "ωB97M-V in C-PCM": 58.9}, {"member": "InCl₂(H₂O)–PH₂", "ωB97M-V": 17.8, "PBE0-D3(BJ)": 20.7, "r²SCAN-D4": 18.7, "LC-ωPBE-D3(BJ)": 16.6, "ωB97M-V in C-PCM": 5.8}, {"member": "InCl₂(H₂O)–AsH₂", "ωB97M-V": 15.7, "PBE0-D3(BJ)": 8.8, "r²SCAN-D4": 13.0, "LC-ωPBE-D3(BJ)": 12.3, "ωB97M-V in C-PCM": 17.4}, {"member": "InCl₂(H₂O)–SbH₂", "ωB97M-V": 18.8, "PBE0-D3(BJ)": 16.6, "LC-ωPBE-D3(BJ)": 16.3, "ωB97M-V in C-PCM": 11.7}]}, {"quantity": "the free energy of the whole reaction with the neutral reagent, between separate molecules with no explicit water at 25 °C, in kJ/mol", "methods_and_checks": ["Each cluster is a free molecule, whose name gives the bond that breaks after a dash, or as atoms 1 and 2 of its SMILES, and one step's rate isn't a film's etch rate. The functionals' values are def2-TZVPD single points by PySCF 2.15.1, in SMD water unless another continuum is named, on B3LYP-D4's structures, which a learned potential proposed, and with B3LYP-D4's vibrations. Any CCSD(T) is Psi4 1.11's DLPNO, with MP2's correction to the basis limit and ωB97M-V's solvation. The separate reactants are the cluster alone, and the etchant with its waters, each at 1 mol/L but for water, which is pure.", "Against eight measured equilibria, ωB97M-V's net reactions are 28 kJ/mol (109%) too favourable for the four in which HF replaces a borate's OH, and 6 (47%) off on average for the rest."], "members": [{"member": "InCl₂(H₂O)–NH₂", "note": "The form of [NH2][In](<-[OH2])([Cl])[Cl] that is used has NH₃(In) and OH(In) in place of the named form's NH₂(In) and OH₂(In), since none was found that is clearly lower by ωB97M-V.", "ωB97M-V": -5.5, "PBE0-D3(BJ)": -5.6, "r²SCAN-D4": -5.4, "LC-ωPBE-D3(BJ)": -0.3, "CCSD(T)": -2.0, "ωB97M-V in C-PCM": 0.0}, {"member": "InCl₂(H₂O)–PH₂", "ωB97M-V": -179.2, "PBE0-D3(BJ)": -172.2, "r²SCAN-D4": -175.8, "LC-ωPBE-D3(BJ)": -183.1, "CCSD(T)": -177.7, "ωB97M-V in C-PCM": -174.6}, {"member": "InCl₂(H₂O)–AsH₂", "ωB97M-V": -188.9, "PBE0-D3(BJ)": -181.8, "r²SCAN-D4": -185.4, "LC-ωPBE-D3(BJ)": -194.2, "CCSD(T)": -187.8, "ωB97M-V in C-PCM": -179.5}, {"member": "InCl₂(H₂O)–SbH₂", "ωB97M-V": -216.4, "PBE0-D3(BJ)": -208.0, "r²SCAN-D4": -214.4, "LC-ωPBE-D3(BJ)": -224.7, "CCSD(T)": -216.2, "ωB97M-V in C-PCM": -205.5}], "agreement": {"margin": 4.0, "all methods": {"on_each_member's_sign": {"agree": 3, "disagree": 0, "too_close_to_tell": 1}, "on_each_pair's_order": {"agree": 6, "disagree": 0}}, "PBE0-D3(BJ) against ωB97M-V": {"on_each_member's_sign": {"agree": 4, "disagree": 0}, "on_each_pair's_order": {"agree": 6, "disagree": 0}, "mean_difference": 5.6, "mean_absolute_difference_as_percent_of_the_mean_size": 3.8, "mean_absolute_difference_in_changes_between_members_as_percent_of_their_mean_size": 4.0}, "r²SCAN-D4 against ωB97M-V": {"on_each_member's_sign": {"agree": 4, "disagree": 0}, "on_each_pair's_order": {"agree": 6, "disagree": 0}, "mean_difference": 2.25, "mean_absolute_difference_as_percent_of_the_mean_size": 1.5, "mean_absolute_difference_in_changes_between_members_as_percent_of_their_mean_size": 1.8}, "LC-ωPBE-D3(BJ) against ωB97M-V": {"on_each_member's_sign": {"agree": 3, "disagree": 0, "too_close_to_tell": 1}, "on_each_pair's_order": {"agree": 6, "disagree": 0}, "mean_difference": -3.07, "mean_absolute_difference_as_percent_of_the_mean_size": 3.8, "mean_absolute_difference_in_changes_between_members_as_percent_of_their_mean_size": 6.5}, "CCSD(T) against ωB97M-V": {"on_each_member's_sign": {"agree": 3, "disagree": 0, "too_close_to_tell": 1}, "on_each_pair's_order": {"agree": 6, "disagree": 0}, "mean_difference": 1.58, "mean_absolute_difference_as_percent_of_the_mean_size": 1.1, "mean_absolute_difference_in_changes_between_members_as_percent_of_their_mean_size": 1.6}, "ωB97M-V in C-PCM against ωB97M-V": {"on_each_member's_sign": {"agree": 3, "disagree": 0, "too_close_to_tell": 1}, "on_each_pair's_order": {"agree": 6, "disagree": 0}, "mean_difference": 7.6, "mean_absolute_difference_as_percent_of_the_mean_size": 5.2, "mean_absolute_difference_in_changes_between_members_as_percent_of_their_mean_size": 3.5}}}]}